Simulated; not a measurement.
{"formula": "PbNiCo3O8", "space_group": "C2/m", "property": "magnetic ground state among collinear orders", "method": {"name": "r²SCAN+U (U = 2.4 eV on Ni and 2.3 eV on Co)", "program": "dft", "known_error": "On oxides and halides with a U in our tests, it told rightly whether a magnet has a net moment or is an antiferromagnet in 158 of 184, missed measured ordered moments by 0.3 μB on average, and gave an order to 10 of 11 that really have none. Its competing phases and elements may have used any of our builds. Put on one zero, their energies agreed within 0.13 meV per atom in nine of ten, but about one magnetic run in fifty ended in another state."}, "notes": ["The moments are spins alone, and a site's is that within a sphere whose radius is about 0.4 of its atom's shortest bond.", "A label such as Co1 counts that element's sites, in the structure's order.", "The values with spin–orbit coupling rest on a further run, with no atom moved and the spins started along c. All the others leave it out.", "In our tests on oxides, the gap in r²SCAN with a U missed measured ones by 0.5 eV on average, and was about as often too wide as too narrow.", "With a U, an order of the d orbitals can distort a crystal far more than it really does."], "caution": "Some of these results are doubtful; see the notes after them.", "structure": {"cell": {"a": 9.795, "b": 5.735, "c": 6.265, "beta": 122.1}, "sites": [["Pb", "2a", 0, 0, 0], ["Ni", "2d", 0, 0.5, 0.5], ["Co", "2c", 0, 0, 0.5], ["Co", "4f", 0.25, 0.25, 0.5], ["O", "4i", 0.2228, 0, 0.6756], ["O", "4i", 0.2568, 0, 0.3063], ["O", "8j", 0.0211, 0.2343, 0.3062]], "relaxed_in": "r²SCAN+U (U = 2.4 eV on Ni and 2.3 eV on Co)", "starting_structure": "a calculated one, made by putting other elements into a structure from the Materials Project or the Crystallography Open Database and relaxing it with the learned potential PET-OMat"}, "values": {"magnetic_order": "antiferromagnetic", "kind_of_order_is_decided_in_this_method": true, "net_moment_μB_per_formula_unit": 0.0, "site_moments_μB": {"Ni": [1.62, -1.62], "Co1": [0.94, -0.94], "O1": [0.04, -0.04], "O3": 0.0}, "with_spin_orbit": {"sizes_of_spin_moments_μB": {"Ni": 1.62, "Co": {"from": 0.0, "to": 0.94}}}, "without_it_on_the_same_k_points": {"sizes_of_spin_moments_μB": {"Ni": 1.62, "Co": {"from": 0.0, "to": 0.95}}}, "list_of_orders": [{"order": "the ground state's order (spins opposed in half of the Co1–Ni pairs at 2.87 Å, half at 4.90 Å, all of the Ni–Ni pairs at 5.68 Å and half of the Co1–Co1 pairs at 5.68 Å)", "energy_meV_per_magnetic_atom": -23}, {"order": "spins opposed in none of the Co1–Ni pairs at 2.87 Å, all at 4.90 Å, all of the Ni–Ni pairs at 5.68 Å and all of the Co1–Co1 pairs at 5.68 Å", "energy_meV_per_magnetic_atom": -21}, {"order": "spins opposed in half of the Co1–Ni pairs at 2.87 Å, half at 4.90 Å, half of the Ni–Ni pairs at 5.68 Å and half of the Co1–Co1 pairs at 5.68 Å", "energy_meV_per_magnetic_atom": -20}, {"order": "spins opposed in all of the Co1–Ni pairs at 2.87 Å, none at 4.90 Å, all of the Ni–Ni pairs at 5.68 Å and all of the Co1–Co1 pairs at 5.68 Å", "energy_meV_per_magnetic_atom": -19.7}, {"order": "parallel spins", "energy_meV_per_magnetic_atom": 0}]}, "ground_state": {"method": "r²SCAN+U", "program": "dft", "energy_above_hull_meV_per_atom": 78}, "notes_on_the_results": {"notes": ["By their coarse meshes of k-points, the list's energies can be several meV off.", "The crystal's relaxation began in space group R-3m with 13 atoms in the primitive cell, and didn't keep that symmetry.", "Spins are opposed in half of the Co1–Ni pairs at 2.87 Å.", "This is the lowest state found from 18 collinear starts. The list's distances and energies, per magnetic atom, are from rougher runs with fewer k-points, on the structure relaxed from parallel spins. With the two compared states relaxed and with the full k-points, this state lies 24 meV per magnetic atom below parallel spins. The list leaves out further states, from −17.4 up. The atoms that count as magnetic here are all of the Ni and 1/3 of the Co.", "The electrons with a U may settle in several states, and this is the lowest that a search found in this cell. The orbitals with a U have less symmetry than the starting structure, and the atoms were free to follow. A run that starts from free atoms' orbitals, with high parallel spins, ends instead in a metal with moments of 2.8 μB. That lies 271 meV per atom above the lowest state that a search of the orbitals finds, with both on a starting guess that a learned potential had relaxed and DFT hadn't.", "The ground state's band edges weren't searched for again with spin–orbit coupling, so its gap with that may be too wide."]}}